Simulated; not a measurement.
{"formula": "SeO2", "space_group": "P4_2/mbc", "property": "Seebeck coefficient against doping and temperature", "of": {"carriers": "electrons"}, "method": {"name": "Boltzmann equation at a constant relaxation time, on HSE06's bands with spin–orbit coupling, as our own script fitted them to its levels and r²SCAN's", "program": "The DFT code and BoltzTraP2 26.3.1", "known_error": "In our only tests with gaps over 1 eV in r²SCAN, on three oxides and TiCoSb, whose gaps reach 2.2 eV, it fell short of all 14 measured coefficients, typically by a third. Our checks add no k-points between the lines that a note describes, so a value can occasionally be off by several times what they show, above all where many bands cross near an edge, as in a supercell."}, "notes": ["Each mass is that of one parabolic band with as many electrons and the same conductivity or Seebeck coefficient.", "The values without an axis are for grains of all orientations side by side.", "While one sign of carrier conducts, the coefficient depends on how the relaxation time changes with energy, and not on its length. The second set of values has scattering in proportion to the density of states, which in doped crystals missed measurements by more, nearly always falling short, and sometimes had the wrong sign.", "The highest power factor is sought among the dopings of 10¹⁷ to 10²¹ per cm³ that give the coefficient the carriers' own sign, and leave the Fermi level within 0.5 eV of the gap.", "Doping only moves the Fermi level in the static crystal's bands, which is crude at 10²¹ per cm³. Phonon drag and polarons are left out, and whether the crystal can be so doped or so heated isn't calculated.", "The remaining notes are on the crystal's structure and ground state.", "The gap in r²SCAN+rVV10 is typically 20 to 30% too narrow, by our tests."], "structure": {"cell": {"a": 8.283, "c": 5.065}, "sites": [["Se", "8h", 0.1352, 0.207, 0], ["O", "8g", 0.3622, 0.8622, 0.25], ["O", "8h", 0.0586, 0.8278, 0]], "relaxed_in": "r²SCAN+rVV10", "starting_structure": "a calculated one from the Materials Project"}, "values": {"net_doping_per_cm3": [1e+18, 1e+19, 1e+20, 1e+21], "seebeck_coefficient_microvolt_per_K": {"300 K": [-544, -348, -170, -49], "600 K": [-657, -460, -268, -110], "900 K": [-732, -534, -339, -164]}, "seebeck_coefficient_with_scattering_by_density_of_states_microvolt_per_K": {"300 K": [-476, -279, -96, 9], "600 K": [-574, -376, -183, -22], "900 K": [-644, -446, -250, -73]}, "seebeck_coefficient_by_axis_microvolt_per_K": {"a": {"300 K": [-542, -346, -168, -56], "600 K": [-660, -462, -271, -116], "900 K": [-734, -536, -340, -165]}, "c": {"300 K": [-546, -349, -170, -44], "600 K": [-656, -458, -266, -106], "900 K": [-731, -533, -338, -164]}}, "conductivity_over_relaxation_time_1e18_per_ohm_m_s": {"300 K": [0.039, 0.39, 3.6, 20], "600 K": [0.025, 0.25, 2.4, 16], "900 K": [0.016, 0.16, 1.6, 12]}, "conductivity_over_relaxation_time_by_axis_1e18_per_ohm_m_s": {"a": {"300 K": [0.021, 0.21, 1.9, 11], "600 K": [0.014, 0.14, 1.3, 8.6], "900 K": [0.0088, 0.088, 0.85, 6.7]}, "c": {"300 K": [0.075, 0.74, 7.0, 38], "600 K": [0.048, 0.48, 4.5, 29], "900 K": [0.031, 0.3, 2.9, 22]}}, "fermi_level_above_the_conduction_band_bottom_eV": {"300 K": [-0.1, -0.04, 0.04, 0.16], "600 K": [-0.27, -0.15, -0.03, 0.13], "900 K": [-0.48, -0.3, -0.12, 0.08]}, "conductivity_mass_in_electron_masses": {"300 K": [0.72, 0.73, 0.78, 1.4], "600 K": [1.1, 1.1, 1.2, 1.8], "900 K": [1.8, 1.8, 1.8, 2.4]}, "seebeck_mass_in_electron_masses": {"300 K": [1.5, 1.5, 1.6, 1.6], "600 K": [1.8, 1.8, 1.8, 2.0], "900 K": [2.1, 2.1, 2.1, 2.3]}, "highest_power_factor_over_relaxation_time_1e10_W_per_m_K2_s": {"300 K": 11, "600 K": 22, "900 K": 32}, "doping_at_that_power_factor_per_cm3": {"300 K": 2e+20, "600 K": 4e+20, "900 K": 9e+20}, "seebeck_coefficient_at_that_power_factor_microvolt_per_K": {"300 K": -136, "600 K": -168, "900 K": -169}, "gap_of_these_bands_eV": 5.05}, "ground_state": {"method": "r²SCAN+rVV10", "program": "dft", "energy_above_hull_meV_per_atom": 0, "magnetic_order": "none"}, "notes_on_the_results": {"notes": ["The bands are r²SCAN's, corrected by a fit to HSE06's own levels at 36 k-points. Near the edges the fit misses a point that is left out of it by about 5 meV, on average.", "The bands have a gap of 5.05 eV, against a gap of 4.04 eV in r²SCAN with spin–orbit coupling.", "Within 0.3 eV of their bottom, the conduction bands have minima at M (one valley, shared by 2 bands), at Γ (one valley, 0.08 eV higher), at a point near k = (0.17, 0.17, 0) (4 valleys, 0.21 eV higher), at Γ (one valley, 0.25 eV higher) and further off at other points. Here k is in the reciprocal axes of the conventional cell. Valleys with a barrier of under 15 meV between them count as one. Where two bands cross, the interpolation can make the crossing look like a valley.", "The sums count the calculated bands' states within 1.2 eV of the band edges, with BoltzTraP2's limit on the Fermi function's argument (fd._FD_XMAX) set to 60. For the second set, our script finds the mean squared velocity at each energy in bins of 0.005 meV, on up to eight randomly shifted k-meshes.", "BoltzTraP2 interpolated the bands from 279 k-points that symmetry leaves distinct, and misses further points near the edges by about 2 meV. The crystal's lattice planes lie up to 8.3 Å apart, so each k-point near a band edge was put on a line of 16 across the zone, at right angles to those planes. As a check, the sums were repeated with lines of half as many, with other random shifts. That changes the given tables of Seebeck coefficients and conductivities by 4% or less, with a coefficient's size taken as at least 86 μV/K and at most 500.", "The remaining notes are on the crystal's structure and ground state.", "The crystal's relaxation began in space group Pbam with 24 atoms in the primitive cell, and ended within 0.03 Å of the higher symmetry of space group P4_2/mbc."]}, "run_times": {"this_property": ["r²SCAN single point, 2 runs (24 atoms): 7 s (24 k-points) and 12 s (128 k-points) on 4 vCPUs (AMD EPYC).", "r²SCAN single point with band energies (24 atoms, 24 k-points, bands at 38 k-points): 9 s on 16 vCPUs (AMD EPYC).", "r²SCAN single point with band energies (24 atoms, 24 k-points, bands at 10 k-points): 7 s on 4 vCPUs (AMD EPYC).", "r²SCAN+SOC single point with band energies, 9 runs (24 atoms, 24 k-points): from 13 s (bands at 6 k-points) to 1.8 min (bands at 64 k-points) on 16 vCPUs, summing to 6.5 min.", "Gaussian-process model of a hybrid's correction to the bands, 3 runs: 1 to 2 s each on 4 vCPUs (AMD EPYC), summing to 5 s.", "HSE06+SOC single point with band energies, 4 runs (24 atoms, 12 k-points, light settings): from 90 s (bands at 6 k-points) to 1.8 min (bands at 9 k-points) on 32 vCPUs (AMD EPYC), summing to 6.6 min.", "BoltzTraP2, band interpolation and Boltzmann transport, 2 runs (24 atoms, 21 bands): 35 s (279 irreducible k-points) and 40 s (141 irreducible k-points) on 4 vCPUs (AMD EPYC).", "BoltzTraP2, band interpolation and search for valleys (24 atoms, 21 bands, 94 irreducible k-points): 4 s on 4 vCPUs (AMD EPYC).", "Together these used 5.4 vCPU-hours."]}}